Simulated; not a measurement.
{"formula": "Ca3Zn4Ge4", "space_group": "Immm", "property": "Bader charges", "method": {"name": "r²SCAN, with Bader's analysis of the density", "program": "our DFT code", "known_error": "In our tests on over 100 crystals, our DFT code's and VASP's mean charges of an element differed by 0.01 e in the median, and by about 0.3 e at most, in perchlorates, where our DFT code's match a calculation with all the electrons."}, "notes": ["Sites are numbered by element in the order of the structure's list, and are given only where an element's atoms differ by 0.05 e or more.", "A Bader charge is not an oxidation state: in a salt it's usually smaller, and in an alloy it also counts how the atoms share the space.", "Our own script averages the atoms' charges, and gives any maximum of the density on a bond between two like atoms of a non-metal or metalloid to those atoms.", "Electrons between the atoms, as in an electride, count as an atom's unless the density has a maximum there."], "values": {"mean_charges_e": {"Ca": 1.41, "Zn": -0.07, "Ge": -0.99}, "charges_of_unlike_sites_e": {"Zn1": 0.14, "Zn2": -0.27, "Ge1": -0.96, "Ge2": -1.02}, "mean_basin_volumes_Å3": {"Ca": 14.5, "Zn": 18.6, "Ge": 26.6}}, "structure": {"cell": {"a": 4.233, "b": 4.215, "c": 25.147}, "sites": [["Ca", "2a", 0, 0, 0], ["Ca", "4j", 0.5, 0, 0.3533], ["Zn", "4i", 0, 0, 0.2507], ["Zn", "4j", 0.5, 0, 0.0946], ["Ge", "4i", 0, 0, 0.4511], ["Ge", "4j", 0.5, 0, 0.1911]], "relaxed_in": "r²SCAN", "starting_structure": "a calculated one from the Open Quantum Materials Database"}, "ground_state": {"method": "r²SCAN", "program": "our DFT code", "energy_above_hull_meV_per_atom": 9, "magnetic_order": "none"}, "run_times": {"this_property": ["Our DFT code, r²SCAN single point with Bader charges (11 atoms, 400 k-points): 42 s on 4 vCPUs (AMD EPYC)."]}}